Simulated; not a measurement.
{"formula": "RbLi6TaO6", "space_group": "R-3m", "property": "relaxed structure and formation energy", "method": {"name": "r²SCAN", "program": "dft", "known_error": "On oxides and halides in our tests, it missed measured formation enthalpies by 0.07 eV per atom and volumes by 1% on average. Its competing phases and elements may have used any of our builds. Put on one zero, their energies agreed within 0.13 meV per atom in nine of ten, but about one magnetic run in fifty ended in another state."}, "notes": ["A learned potential took the relaxation's first steps, and DFT finished it. No distortion of lower symmetry was looked for, except any that an order of spins or orbitals brings, so the crystal may be unstable against one.", "The values with spin–orbit coupling rest on a further run, with no atom moved. All the others leave it out.", "The hull is built from a list of measured and predicted phases of these elements, in the same method. Most of those were relaxed by a learned potential and then loosely by DFT, which in a few left the potential's cell as it was.", "In our tests the cohesive energies of 22 transition metals missed by 0.4 eV per atom on average, and a compound carries its elements' errors in proportion.", "The formation energy is relative to bcc Rb, bcc Li, bcc Ta and O₂ molecules.", "Our list of phases has no other structure of this formula, so none was compared.", "In a wide-gap oxide of Ti, V, Nb, Ta, Mo or W, the gap in r²SCAN is typically 0 to 15% below the measured edge of absorption, by our tests."], "structure": {"cell": {"a": 8.238, "c": 7.244}, "sites": [["Rb", "3a", 0, 0, 0], ["Li", "18g", 0.3433, 0, 0.5], ["Ta", "3b", 0, 0, 0.5], ["O", "18h", 0.1183, 0.8817, 0.652]], "relaxed_in": "r²SCAN", "before_relaxation": {"source": "a calculated one, made by putting other elements into a structure from the Materials Project or the Crystallography Open Database and relaxing it with the learned potential PET-OMat", "space_group": "R-3m", "cell": {"a": 8.338, "c": 7.309}, "sites": [["Rb", "3a", 0, 0, 0], ["Li", "18g", 0.3428, 0, 0.5], ["Ta", "3b", 0, 0, 0.5], ["O", "18h", 0.1179, 0.8821, 0.6519]]}}, "values": {"formation_energy_eV_per_atom": -2.376, "energy_above_hull_meV_per_atom": 0, "cohesive_energy_eV_per_atom": 4.89, "band_gap_eV": 4.98, "gap_is_direct": false, "least_direct_gap_eV": 5.21, "density_g_per_cm3": 4.73, "volume_Å3_per_atom": 10.14, "magnetic_order": "none", "formation_energy_with_spin_orbit_eV_per_atom": -2.375, "band_gap_with_spin_orbit_eV": 4.9, "least_direct_gap_with_spin_orbit_eV": 5.12, "dimensions_of_bonding": 3, "is_polar": false, "nearest_neighbours_Å": {"Li–O": 1.95, "Ta–O": 2.02, "Rb–Li": 2.96}, "neighbours": {"Rb": "12 Li at 2.96 Å and 12 O (6 at 3.03 and 6 at 3.07 Å) [distorted RbO₁₂ icosahedron]", "Li": "4 O (2 at 1.95 and 2 at 1.97 Å), 5 Li (2 at 2.42, 1 at 2.58 and 2 at 2.83 Å), 1 Ta at 2.83 Å and 2 Rb at 2.96 Å", "Ta": "6 O at 2.02 Å [TaO₆ octahedron, angles 87 to 93°]", "O": "4 Li (2 at 1.95 and 2 at 1.97 Å), 1 Ta at 2.02 Å and 2 Rb at 3.03 and 3.07 Å"}, "shortest_distances_of_other_pairs_Å": {"Rb–Ta": 3.62}, "lowest_mixture_of_other_formulas": [{"formula": "Li8Ta2O9", "space_group": "P-1", "share_of_atoms": 0.452, "formation_energy_eV_per_atom": -2.616, "structure_is_by_analogy": true}, {"formula": "Li2O", "space_group": "Fm-3m", "share_of_atoms": 0.357, "formation_energy_eV_per_atom": -1.982, "structure_is_from": "the Materials Project"}, {"formula": "Rb3TaO4", "space_group": "Pnma", "share_of_atoms": 0.191, "formation_energy_eV_per_atom": -2.416, "structure_is_from": "Alexandria"}], "energy_above_that_mixture_meV_per_atom": -24}, "notes_on_the_results": {"notes": ["Through its 4 O, Li shares edges with 3 Li and 1 Ta, and corners with 6 Li (Li–O–Li 93 to 136°) and 2 Ta. Through its 6 O, Ta shares edges with 6 Li, and corners with 12 Li. That count leaves out Rb.", "The relaxed crystal is itself among the listed phases, one from OQMD.", "No moments survive from a start with parallel spins.", "The band gap is indirect, from Γ to the zone-boundary point k = (0.5, 0.5, 0). The least direct gap lies at Γ. Here k is in the reciprocal axes of the conventional cell."]}, "run_times": {"relaxation_and_ground_state": ["The learned potential PET-MAD, first guess at the structure, which DFT may not use (14 atoms): 17 s on 4 vCPUs (AMD EPYC).", "r²SCAN single point, 3 runs (14 atoms): from 8 s (54 k-points) to 17 s (7×7×7 k-mesh) on 4 vCPUs (Intel Xeon), summing to 37 s.", "r²SCAN relaxation (14 atoms, 80 k-points, 5 steps): 13 s on 4 vCPUs (Intel Xeon).", "r²SCAN single point with band energies, 2 runs (14 atoms, 80 k-points): 16 s (bands at 65 k-points) and 18 s (bands at 19 k-points) on 4 vCPUs (Intel Xeon).", "r²SCAN+SOC single point with band energies (14 atoms, 54 k-points, bands at 10 k-points): 4 s on 16 vCPUs (AMD EPYC).", "Together these used 7.8 vCPU-minutes."]}}